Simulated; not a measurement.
{"material": "Al0.75Sc0.25N with P on 4.17% of the anion sites, stress-free", "wanted": "its permittivity, stiffness and piezoelectric constants", "series": ["Wurtzites with 2 P on anion sites, in a cell of 48 formula units, stress-free: the host changes", "Al0.75Sc0.25N with n P on anion sites, in a cell of 48 formula units, stress-free: the number n changes"], "method": "Plane-wave PAW DFT in our DFT code, at 0 K, in a neutral periodic cell of 48 formula units, Al36Sc12P2N46, with a smooth cutoff centred at 570 eV (510 in HSE06). Structures were searched with the learned potential PET-MAD, and relaxed on the forces of r²SCAN+rVV10. The cations are in one fixed quasi-random arrangement. Vacancies and guest anions are on the lowest sites that a search of the stress-free phase found. The cell's a and c are relaxed, and it keeps its hexagonal shape. Values in r²SCAN, PBEsol, LDA and HSE06 are each relaxed again in that functional, on its own lattice. Gaps are between the last filled and the first empty level on four k-points that include Γ, after a search for lower electronic states. Optical permittivities and Born charges are by perturbation theory, on k-points that our DFT code refines. The ions' harmonic response, the stiffness and the Berry phases are by finite differences on the k-point (¼, ¼, ¼), and in HSE06 on those four points.", "definitions": "Permittivities are relative and at fixed strain, stiffnesses are at fixed field, and piezoelectric constants are the proper ones. All are those of one domain, with no part from moving walls, hopping defects or a change of phase. Axis 3 is c, from a cation to the anion that it bonds along c, and the tensors are averaged about it. d33f = e33/C33 and e31f = e31 − e33·C13/C33 are a clamped film's, kt² = e33²/(e33² + ε₀·ε33·C33), and the sound speed is the longitudinal one at open circuit. The effective polar frequency is that at which one vibration with all the Born charges' strength would give the ions' part of the permittivity. The shifts are means along axis 3, for a field or a strain along it, and linearity is tested only there. Coordinations are Hoppe's effective ones.", "known_errors": ["Mean errors of r²SCAN+rVV10 against measurements at room temperature, with marks that were set beforehand: undoped wurtzites' stiffness, 5% on 15 values (mark 10%); undoped wurtzites' piezoelectric constants, 17% on 6 values (mark 20%); undoped wurtzites' static permittivity, 8% on 5 values (mark 15%); AlScN's stiffness, 5% on 14 values (mark 10%) and 8% on 6 changes with doping (mark 50%); AlScN's piezoelectric constants e, 10% on 11 values (mark 20%) and 22% on 2 changes with doping (mark 50%); AlScN's piezoelectric constants d, 13% on 7 values (mark 30%); d33 in wurtzite alloys other than AlScN, 57% on 4 values (mark 30%), which misses; their gain in d33, 37% on 6 changes with doping (mark 50%); AlN alloys' coupling, 36% on 7 values (mark 30%) and 65% on 2 changes with doping (mark 50%), which misses; AlN alloys' sound speed, 6% on 5 values (mark 7%) and 20% on 3 changes with doping (mark 50%); AlN alloys' static permittivity, 19% on 8 values (mark 20%); wurtzites' optical permittivity, 12% on 11 values (mark 10%) and 37% on 5 changes with doping (mark 50%), which misses.", "For AlN and its alloys alone, the sizes were off by these amounts: static permittivity −35 to +15% (9 values); constants e −13 to +24% (14 values); constants d −22 to +28% (9 values); coupling −4 to +94% (7 values); stiffness −16 to +14% (19 values); optical permittivity −6 to −3% (3 values).", "Most alloys' measured values are films' or resonators', and laboratories differ by up to about half, so that error may not all be the method's. Strained films, GaN's piezoelectric constants and hosts other than AlN, GaN and ZnO weren't checked against measurements.", "Against denser k-meshes, in three alloys, the semilocal permittivities, stiffnesses and e33 moved by 0.2% at most, and the shears' e by under 2%.", "In 8 polar cells VASP, along our DFT code's patterns of shifts, differed on average by 12.6% in the ions' part of ε33, 1.2% in e33 and 0.3% in C33.", "In 12 nitride alloys, the standard deviation between two or three quasi-random arrangements was 0 to 8% in e33, 1 to 12% in d33f and 0 to 5% in ε33."], "phases": {"wurtzite": {"static_permittivity_33": {"r²SCAN+rVV10": 12.45, "r²SCAN": 12.5, "PBEsol": 13.47, "LDA": 13.23, "HSE06": 12.31}, "static_permittivity_11": {"r²SCAN+rVV10": 9.59, "r²SCAN": 9.62, "PBEsol": 10.23, "LDA": 10.05, "HSE06": 9.42}, "optical_permittivity_33": {"r²SCAN+rVV10": 5.29, "r²SCAN": 5.26, "PBEsol": 5.82, "LDA": 5.76, "HSE06": 5.04}, "optical_permittivity_11": {"r²SCAN+rVV10": 5.03, "r²SCAN": 5.01, "PBEsol": 5.49, "LDA": 5.44, "HSE06": 4.82}, "e33_C_per_m2": {"r²SCAN+rVV10": 2.02, "r²SCAN": 1.96, "PBEsol": 2.14, "LDA": 2.24, "HSE06": 2.04}, "e31_C_per_m2": {"r²SCAN+rVV10": -0.63, "r²SCAN": -0.6, "PBEsol": -0.66, "LDA": -0.7, "HSE06": -0.62}, "e15_C_per_m2": {"r²SCAN+rVV10": -0.25, "r²SCAN": -0.23, "PBEsol": -0.26, "LDA": -0.27, "HSE06": -0.24}, "d33_pm_per_V": {"r²SCAN+rVV10": 11.7, "r²SCAN": 11.1, "PBEsol": 14.2, "LDA": 14.6, "HSE06": 11.8}, "d31_pm_per_V": {"r²SCAN+rVV10": -4.3, "r²SCAN": -4.1, "PBEsol": -5.3, "LDA": -5.5, "HSE06": -4.4}, "d15_pm_per_V": {"r²SCAN+rVV10": -2.5, "r²SCAN": -2.3, "PBEsol": -2.9, "LDA": -2.9, "HSE06": -2.4}, "d33f_pm_per_V": {"r²SCAN+rVV10": 7.7, "r²SCAN": 7.45, "PBEsol": 8.98, "LDA": 9.07, "HSE06": 7.82}, "e31f_C_per_m2": {"r²SCAN+rVV10": -1.55, "r²SCAN": -1.47, "PBEsol": -1.72, "LDA": -1.83, "HSE06": -1.55}, "thickness_coupling_kt2_percent": {"r²SCAN+rVV10": 12.4, "r²SCAN": 11.7, "PBEsol": 13.9, "LDA": 14.8, "HSE06": 12.8}, "C33_GPa": {"r²SCAN+rVV10": 263, "r²SCAN": 263, "PBEsol": 239, "LDA": 247, "HSE06": 261}, "C11_GPa": {"r²SCAN+rVV10": 318, "r²SCAN": 317, "PBEsol": 299, "LDA": 313, "HSE06": 320}, "C12_GPa": {"r²SCAN+rVV10": 146, "r²SCAN": 142, "PBEsol": 142, "LDA": 151, "HSE06": 145}, "C13_GPa": {"r²SCAN+rVV10": 119, "r²SCAN": 117, "PBEsol": 118, "LDA": 125, "HSE06": 119}, "C44_GPa": {"r²SCAN+rVV10": 99, "r²SCAN": 99, "PBEsol": 91, "LDA": 95, "HSE06": 100}, "sound_speed_along_c_km_per_s": {"r²SCAN+rVV10": 9.49, "r²SCAN": 9.48, "PBEsol": 9.14, "LDA": 9.24, "HSE06": 9.48}, "gap_eV": {"r²SCAN+rVV10": 3.1, "r²SCAN": 3.13, "PBEsol": 2.67, "LDA": 2.62, "HSE06": 3.89}, "lattice_constants_A": {"r²SCAN+rVV10": [3.252, 5.033], "r²SCAN": [3.256, 5.044], "PBEsol": [3.257, 5.027], "LDA": [3.232, 4.98], "HSE06": [3.254, 5.031]}, "what_explains_them_in_r²SCAN+rVV10": {"c_over_a": 1.548, "mean_u": 0.3921, "least_and_most_buckling_of_a_column_A": [0.14, 0.65], "volume_per_cation_site_A3": 23.05, "density_g_per_cm3": 3.327, "by_element": {"Al": {"coordination": 3.9, "bond_A": 1.905, "bader_charge_e": 2.49, "born_charge_11_33_e": [2.63, 2.7], "shift_against_N_pm_per_MV_per_cm": 0.25, "shift_against_N_pm_per_percent_of_strain": 0.99}, "Sc": {"coordination": 3.9, "bond_A": 2.092, "bader_charge_e": 1.89, "born_charge_11_33_e": [3.0, 3.43], "shift_against_N_pm_per_MV_per_cm": 0.45, "shift_against_N_pm_per_percent_of_strain": 2.01}, "N": {"coordination": 3.8, "bond_A": 1.933, "bader_charge_e": -2.34, "born_charge_11_33_e": [-2.76, -2.9]}, "P": {"coordination": 4.2, "bond_A": 2.341, "bader_charge_e": -2.18, "born_charge_11_33_e": [-1.96, -2.57], "shift_against_N_pm_per_MV_per_cm": 0.08, "shift_against_N_pm_per_percent_of_strain": 0.41}}, "largest_shear_stress_that_the_held_shape_leaves_GPa": 1.9, "vacancies'_and_guest_anions'_sites": [{"what": "P", "bonded_sites": ["Al", "Al", "Al", "Sc"]}, {"what": "P", "bonded_sites": ["Al", "Al", "Al", "Sc"]}], "effective_polar_frequency_11_33_per_cm": [602, 506], "ions'_part_of_the_permittivity_33": {"linear": 7.17, "between fields of ±1 MV/cm": 7.14}, "with_the_ions_clamped": {"e33_C_per_m2": -0.49, "C33_GPa": 387}, "ions'_part_of_e33_C_per_m2": {"linear": 2.51, "between strains of ±0.5%": 2.52}}}}, "changes": {"from": "AlN with Sc on 25% of the cation sites, stress-free", "the wurtzite phase's static permittivity along c": {"r²SCAN+rVV10": 0.48, "r²SCAN": 0.52, "PBEsol": 0.67, "LDA": 0.65, "HSE06": 0.45, "methods_agree_on_the_sign": "yes"}, "the wurtzite phase's e33, in C/m²": {"r²SCAN+rVV10": -0.23, "r²SCAN": -0.21, "PBEsol": -0.22, "LDA": -0.25, "HSE06": -0.23, "methods_agree_on_the_sign": "yes"}, "the wurtzite phase's d33 with its plane clamped, in pm/V": {"r²SCAN+rVV10": -1.36, "r²SCAN": -1.21, "PBEsol": -1.57, "LDA": -1.77, "HSE06": -1.38, "methods_agree_on_the_sign": "yes"}, "the wurtzite phase's thickness coupling kt², in %": {"r²SCAN+rVV10": -3.7, "r²SCAN": -3.3, "PBEsol": -4.1, "LDA": -4.7, "HSE06": -3.8, "methods_agree_on_the_sign": "yes"}, "the wurtzite phase's C33, in GPa": {"r²SCAN+rVV10": 15, "r²SCAN": 12, "PBEsol": 15, "LDA": 17, "HSE06": 15, "methods_agree_on_the_sign": "yes"}}, "r²SCAN+rVV10_structure_of_the_wurtzite_phase": {"cell_A": [[9.756, 0.0, 0.0], [0.0, 11.266, 0.0], [0.0, 0.0, 10.066]], "fractional_positions": {"Al": "0.9971 0.0020 0.0008; 0.1602 0.2543 0.0004; 0.9969 0.1606 0.2516; 0.1395 0.4104 0.2577; 0.9903 0.0014 0.5056; 0.1477 0.2533 0.5049; 0.9928 0.1680 0.7550; 0.1539 0.4163 0.7492; 0.9977 0.4987 0.9982; 0.9974 0.6654 0.2546; 0.1306 0.9103 0.2621; 0.9911 0.4985 0.5084; 0.1486 0.7518 0.5116; 0.9887 0.6638 0.7517; 0.1518 0.9173 0.7446; 0.3287 0.1970 0.2714; 0.5295 0.4032 0.2726; 0.5139 0.2461 0.5041; 0.3334 0.5019 0.9733; 0.5052 0.7468 0.9938; 0.5347 0.9120 0.2638; 0.5178 0.7496 0.5117; 0.5113 0.9111 0.7435; 0.8354 0.2467 0.0012; 0.6727 0.1586 0.2595; 0.6783 0.9974 0.5081; 0.8341 0.2481 0.5070; 0.6760 0.1639 0.7511; 0.8381 0.4149 0.7552; 0.6687 0.4983 0.9954; 0.8379 0.7481 0.0026; 0.8373 0.9155 0.2555; 0.6815 0.5018 0.5110; 0.8338 0.7491 0.5044; 0.6794 0.6690 0.7577; 0.8389 0.9138 0.7519", "Sc": "0.1590 0.7482 0.9908; 0.3308 0.0004 0.9576; 0.4997 0.2563 0.0024; 0.3325 0.9929 0.4825; 0.3266 0.1719 0.7257; 0.5074 0.4178 0.7315; 0.3333 0.7154 0.2678; 0.3269 0.4961 0.4801; 0.3324 0.6716 0.7274; 0.6724 0.9952 0.9956; 0.8375 0.4078 0.2465; 0.6707 0.6616 0.2411", "N": "0.9911 0.0014 0.1924; 0.1561 0.2522 0.1957; 0.9944 0.1625 0.4425; 0.1382 0.4095 0.4431; 0.9938 0.0059 0.6930; 0.1402 0.2574 0.6902; 0.9981 0.1672 0.9455; 0.1615 0.4185 0.9399; 0.0028 0.5080 0.1870; 0.1442 0.7572 0.1984; 0.9949 0.6614 0.4469; 0.1409 0.9097 0.4497; 0.9955 0.5015 0.6965; 0.1417 0.7552 0.6990; 0.9838 0.6555 0.9382; 0.1476 0.9223 0.9309; 0.5079 0.2459 0.2176; 0.3286 0.1882 0.4637; 0.5253 0.4107 0.4624; 0.3322 0.9834 0.7018; 0.5186 0.2388 0.6900; 0.3201 0.1822 0.9339; 0.5032 0.4292 0.9364; 0.5136 0.7661 0.1819; 0.3325 0.6897 0.4770; 0.5253 0.9077 0.4511; 0.3160 0.4902 0.6887; 0.5247 0.7506 0.6950; 0.3435 0.6657 0.9385; 0.5062 0.9025 0.9285; 0.6800 0.9994 0.2049; 0.8332 0.2319 0.1904; 0.6741 0.1603 0.4494; 0.8336 0.4123 0.4549; 0.6755 0.9988 0.6988; 0.8335 0.2506 0.6963; 0.6766 0.1712 0.9381; 0.8352 0.4117 0.9481; 0.6647 0.4859 0.1836; 0.8456 0.7563 0.1928; 0.6725 0.6623 0.4503; 0.8355 0.9130 0.4468; 0.6890 0.5099 0.6982; 0.8350 0.7526 0.6937; 0.6735 0.6649 0.9510; 0.8479 0.9073 0.9398", "P": "0.3327 0.0013 0.2099; 0.3388 0.5026 0.2090"}}, "run_times": ["one phase's search with PET-MAD, and its r²SCAN+rVV10 relaxations in our DFT code, 2 runs (96 atoms): 860 to 1,944 s each on 8 vCPUs (Intel Xeon).", "r²SCAN+rVV10 relaxations and responses to fields and strains, for 1 phase, in our DFT code (96 atoms): 1,051 s on 16 vCPUs (Intel Xeon).", "the phases relaxed again in r²SCAN, in our DFT code, with steps from PET-MAD (96 atoms): 74 s on 8 vCPUs (Intel Xeon).", "r²SCAN relaxations and responses to fields and strains, for 1 phase, in our DFT code (96 atoms): 310 s on 16 vCPUs (AMD EPYC).", "the phases relaxed again in PBEsol, in our DFT code, with steps from PET-MAD (96 atoms): 75 s on 8 vCPUs (Intel Xeon).", "PBEsol relaxations and responses to fields and strains, for 1 phase, in our DFT code (96 atoms): 545 s on 16 vCPUs (Intel Xeon).", "the phases relaxed again in LDA, in our DFT code, with steps from PET-MAD (96 atoms): 73 s on 8 vCPUs (Intel Xeon).", "LDA relaxations and responses to fields and strains, for 1 phase, in our DFT code (96 atoms): 327 s on 16 vCPUs (AMD EPYC).", "HSE06 relaxations and responses to fields and strains, for 1 phase, in our DFT code (96 atoms): 5,263 s on 16 vCPUs (Intel Xeon 6975P-C)."]}